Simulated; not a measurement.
{"formula": "CrAsTe", "space_group": "P2_13", "property": "effective masses", "method": {"name": "r²SCAN without spin–orbit coupling or phonons, as the bare bands' conductivity masses, averaged over each edge's carriers at 300 K", "program": "The DFT code and BoltzTraP2 26.3.1", "known_error": "We have no test on magnets, whose masses depend strongly on the functional."}, "notes": ["The distance to the next band is the least at one k-point, among the states within 0.1 eV of the edge.", "A density-of-states mass is that of one band with both spins which would hold as many carriers.", "Spin–orbit coupling on its heavy atoms can change the masses markedly.", "The moments are held in their order, which a real crystal may have lost at 300 K. Another order, even of nearly the same energy, can halve or double a heavy mass.", "Coordinates of k are in the reciprocal axes of the conventional cell.", "The remaining notes are on the crystal's structure and ground state.", "r²SCAN can choose the wrong magnetic order, or give one to a crystal that really has none."], "caution": "The crystal's structure or ground state is in some doubt; see the notes after the results.", "values": {"electron_mass_mₑ": 1.5, "electron_density_of_states_mass_mₑ": 2.5, "effective_density_of_conduction_states_at_300_K_per_cm3": 9.9e+19, "conduction_bottom_at": "Γ", "distance_to_the_next_conduction_band_of_its_spin_eV": 0.0, "distance_to_the_conduction_bottom_of_the_other_spin_eV": 0.49, "hole_mass_mₑ": 0.35, "hole_density_of_states_mass_mₑ": 1.2, "effective_density_of_valence_states_at_300_K_per_cm3": 3.2e+19, "valence_top_at": "near k = (0.35, 0.34, 0)", "distance_to_the_next_valence_band_of_its_spin_eV": 0.24, "distance_to_the_valence_top_of_the_other_spin_eV": 0.17}, "structure": {"cell": {"a": 6.39}, "sites": [["Cr", "4a", 0.2655, 0.2655, 0.2655], ["As", "4a", 0.8689, 0.8689, 0.8689], ["Te", "4a", 0.6325, 0.6325, 0.6325]], "relaxed_in": "r²SCAN", "starting_structure": "a calculated one from the Alexandria database"}, "ground_state": {"method": "r²SCAN", "program": "dft", "energy_above_hull_meV_per_atom": 5, "magnetic_order": "ferromagnetic"}, "notes_on_the_results": {"notes": ["Three bands of one spin meet at the conduction bottom.", "The remaining notes are on the crystal's structure and ground state.", "Without a U, the gap in r²SCAN of a compound with moments on an open d shell can be several times too narrow."]}, "run_times": {"this_property": ["r²SCAN single point with band energies, 6 runs (12 atoms, 128 k-points, spin-polarised): from 22 s (bands at 22 k-points) to 95 s (bands at 258 k-points) on 16 vCPUs (AMD EPYC), summing to 6.0 min.", "r²SCAN single point with band energies (12 atoms, 128 k-points, bands at 2 k-points, spin-polarised): 28 s on 4 vCPUs (AMD EPYC).", "BoltzTraP2, band interpolation and Boltzmann transport (12 atoms, 14 bands, 623 irreducible k-points): 22 s on 4 vCPUs (AMD EPYC).", "Together these used 99 vCPU-minutes."]}}